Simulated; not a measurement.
{"molecule": "SiH3Cl", "what": "The cross section and rate for the ionisation of chlorosilane by electrons, with its polarisability, in the gas", "formula": "H3ClSi", "about": "Each species is calculated as one molecule in vacuum, in its lowest form found. Molecules are chosen to fill series, and some have never been made.", "series": ["The ions of MH3Cl, in the gas", "The ions of SiClX3, in the gas", "The ions of SiH3X, in the gas", "The ions of SiHₙCl, in the gas", "The ions of SiH₄₋ₙClₙ, in the gas"], "method": {"structure": "The lowest form found of the neutral, a singlet, from starts that the learned potential OrbMol-v2 proposed. It was relaxed in ωB97X-D3(BJ), in PySCF.", "cross_section": "The binary-encounter-Bethe (BEB) model of Kim and Rudd (Phys. Rev. A 50, 3954), a formula with no fitted constant, on the binding and kinetic energies of Hartree–Fock orbitals from PySCF 2.15.1. Those are in def2-TZVP. The level with the largest share (96%) of the orbital that ωB97X-D3(BJ)'s ion lacks is moved to ωB97M-V's vertical ionisation energy, as is any that lies above that, and the others keep Hartree–Fock's energies, which are often too deep. The rates depend strongly on those levels, so they're rougher than the peak. It's the total over all the ions that a collision gives, but leaves out excitation followed by autoionisation. Orbitals of like energies are listed together. Atoms beyond Ne have that basis uncontracted, and SBKJC core potentials, after Huo and Kim (Chem. Phys. Lett. 319, 576). Ionisation from those cores is left out.", "on_G₀W₀'s_levels": "The same sum, on ωB97X-D3(BJ)'s orbitals in that basis, with their binding energies from PySCF's G₀W₀ (density-fitted, by analytic continuation), and with no level moved. Each estimates a band of the photoelectron spectrum, without spin–orbit coupling, though beyond about 20 eV a real band often breaks up into satellites. Levels that DFT puts deeper than 40 eV only keep DFT's energies, and are marked so. A level's make-up is Löwdin's, in the free atoms' orbitals.", "dipole_and_polarisability": "ωB97M-V without its VV10 term, in PySCF, with all electrons in x2c-TZVPPall and diffuse functions. The polarisability is the electronic part alone, from the dipole in small static fields."}, "checks_against_measurements": ["On 13 measured peak cross sections of main-group molecules (etchants, CO2 and halides of Si, Ga, Ge and Sn), BEB on Hartree–Fock's levels is off by a mean of 1.54 Å² (20.6%), and it misses the limits that were set beforehand (20% in values, 50% in their differences, and 85% of those with the right sign). Its mean signed error is -9.8%, and its largest is 3.71 Å². Its differences between related molecules are 38% off, and 10 of the 11 that are clearly not zero have the right sign. On those 13, BEB on G₀W₀'s levels is off by 22.7%, and misses the limits too. On 7 more (alcohols, oxides of nitrogen and C2H2), which are too few to judge, the two are off by 12.5% and 20.6%, or 16.1% and 19.5% with a rough value for SiMe4.", "The rates, and the cross sections away from the peak, aren't checked.", "On 240 measured photoelectron bands up to 20 eV, of 50 small closed-shell molecules with no metal (matched in order), G₀W₀ is off by a mean of 0.24 eV (1.6%) and at most 1.0 eV, which passes the limit of 3% that was set beforehand. On 58 measured first bands of closed shells, many with heavy atoms, G₀W₀ is off by a mean of 0.15 eV (1.3%) and at most 0.5 eV, which passes the limit of 3% that was set beforehand. Radicals' aren't checked.", "On 16 measured polarisabilities (of hydrides, halides, three metallocenes and OsO4), ωB97M-V is off by a mean of 0.31 Å³ (3.6%), which passes the limit of 6% that was set beforehand, as do its trends. Its mean signed error is -2.2%, and its largest is 0.93 Å³. Its differences between related molecules are 11% off, and 23 of the 23 that are clearly not zero have the right sign."], "vertical_ionisation_energy_eV": {"ωB97M-V": 11.62, "PBE0-D3(BJ)": 11.42, "r²SCAN-D4": 11.29, "B2GP-PLYP-D3(BJ)": 11.67, "CCSD(T)": 11.76}, "Hartree–Fock_orbitals_[binding_eV,kinetic_eV,electrons]": [[12.3, 21.9, 4, "moved to the ionisation energy"], [14.4, 15.7, 4], [14.5, 21.4, 2], [19.9, 11.0, 2], [29.9, 13.9, 2]], "BEB_cross_section_Å²": {"12 eV": 0.0841, "15 eV": 0.882, "20 eV": 2.83, "30 eV": 5.42, "50 eV": 7.25, "70 eV": 7.46, "100 eV": 7.04, "200 eV": 5.31, "500 eV": 2.99, "1000 eV": 1.78}, "its_peak": {"eV": 66, "Å²": 7.47}, "BEB_rate_coefficient_for_Maxwellian_electrons_m³_per_s": {"kT = 2 eV": {"value": 1.2e-16, "with_the_methods'_highest_and_lowest_ionisation_energies": [1.1e-16, 1.5e-16]}, "kT = 3 eV": {"value": 1.3e-15, "with_the_methods'_highest_and_lowest_ionisation_energies": [1.2e-15, 1.4e-15]}, "kT = 5 eV": {"value": 9.5e-15, "with_the_methods'_highest_and_lowest_ionisation_energies": [9.3e-15, 1e-14]}, "kT = 10 eV": {"value": 5.3e-14, "with_the_methods'_highest_and_lowest_ionisation_energies": [5.2e-14, 5.5e-14]}}, "on_G₀W₀'s_levels": {"G₀W₀_levels_[binding_eV,kinetic_eV,electrons,make-up]": [[11.9, 22.1, 4, "70% Cl 3p, 24% H 1s"], [13.9, 15.7, 4, "36% H 1s, 34% Si 3p"], [13.9, 21.4, 2, "67% Cl 3p"], [18.6, 11.0, 2, "42% Si 3s, 36% H 1s"], [25.5, 13.9, 2, "82% Cl 3s"]], "BEB_cross_section_Å²": {"12 eV": 0.0214, "15 eV": 0.92, "20 eV": 2.97, "30 eV": 5.71, "50 eV": 7.6, "70 eV": 7.79, "100 eV": 7.33, "200 eV": 5.51, "500 eV": 3.09, "1000 eV": 1.83}, "its_peak": {"eV": 64, "Å²": 7.8}, "BEB_rate_coefficient_for_Maxwellian_electrons_m³_per_s": {"kT = 2 eV": 1.2e-16, "kT = 3 eV": 1.3e-15, "kT = 5 eV": 9.9e-15, "kT = 10 eV": 5.5e-14}, "agreement": "Its first level, at 11.89 eV, is 2% above ωB97M-V's vertical ionisation energy without its spin–orbit shift. Its peak is 4% above that on Hartree–Fock's levels, and its rate at kT = 3 eV is 1% above theirs."}, "in_ωB97M-V": {"dipole_moment_D": 1.27, "mean_polarisability_Å³": 6.28}, "atoms_in_ωB97X-D3(BJ)_Å": "Si 0.000 0.000 0.000; H 1.075 -0.799 -0.623; H 0.398 1.420 0.091; H -0.329 -0.531 1.339; Cl -1.675 -0.132 -1.181", "run_times": ["ωB97X-D3(BJ) relaxations of a neutral species, with its vibrations, and its single points in four functionals and with spin–orbit coupling, and its ions at that structure, its Hartree–Fock orbitals and its dipole in small fields, in PySCF (5 atoms): 60 s on 4 vCPUs (Intel Xeon).", "ωB97X-D3(BJ) single points of a neutral and its cation, with the neutral's Hartree–Fock orbitals and G0W0 levels, in PySCF (5 atoms): 12 s on 4 vCPUs (AMD EPYC)."]}